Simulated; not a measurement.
{"formula": "La3BiCu2O8", "space_group": "P4mm", "property": "Bader charges", "method": {"name": "r²SCAN+U (U = 3 eV on Cu), with Bader's analysis of the density", "program": "our DFT code", "known_error": "In our tests on over 100 crystals, our DFT code's and VASP's mean charges of an element differed by 0.01 e in the median, and by about 0.3 e at most, in perchlorates, where our DFT code's match a calculation with all the electrons."}, "notes": ["Sites are numbered by element in the order of the structure's list, and are given only where an element's atoms differ by 0.05 e or more.", "A Bader charge is not an oxidation state: in a salt it's usually smaller, and in an alloy it also counts how the atoms share the space.", "Our own script averages the atoms' charges, and gives any maximum of the density on a bond between two like atoms of a non-metal or metalloid to those atoms.", "The values leave out spin–orbit coupling.", "The remaining notes are on the crystal's structure and ground state.", "In our tests on ten oxides and oxychlorides of divalent Cu, the gap in r²SCAN with a U missed measured ones by 0.4 eV on average, and was from 1.0 too narrow to 0.4 too wide.", "r²SCAN+U can choose the wrong magnetic order, or give one to a crystal that really has none.", "Where Cu is beyond divalent, the gap and the moments can be false: r²SCAN with a U gave both to LaCuO₃, whose films are paramagnetic metals (Wang et al., arXiv:2504.07369, 2025)."], "caution": "The crystal's structure or ground state is in some doubt; see the notes after the results.", "structure": {"cell": {"a": 3.986, "c": 12.551}, "sites": [["La", "1a", 0, 0, 0], ["La", "1a", 0, 0, 0.2982], ["La", "1b", 0.5, 0.5, 0.5033], ["Bi", "1b", 0.5, 0.5, 0.7988], ["Cu", "1a", 0, 0, 0.6489], ["Cu", "1b", 0.5, 0.5, 0.1451], ["O", "2c", 0.5, 0, 0.1417], ["O", "2c", 0.5, 0, 0.3963], ["O", "2c", 0.5, 0, 0.6436], ["O", "2c", 0.5, 0, 0.8932]], "relaxed_in": "r²SCAN+U (U = 3 eV on Cu)", "starting_structure": "a calculated one, made by putting other elements into a structure from the Materials Project or the Crystallography Open Database and relaxing it with the learned potential PET-OMat"}, "values": {"mean_charges_e": {"La": 2.11, "Bi": 1.94, "Cu": 1.04, "O": -1.3}, "charges_of_unlike_sites_e": {"O1": -1.27, "O2": -1.35, "O3": -1.24, "O4": -1.32}, "mean_basin_volumes_Å3": {"La": 17.7, "Bi": 17.4, "Cu": 12.3, "O": 13.0}}, "ground_state": {"method": "r²SCAN+U", "program": "our DFT code", "energy_above_hull_meV_per_atom": 40, "magnetic_order": "antiferromagnetic"}, "notes_on_the_results": {"notes": ["The remaining notes are on the crystal's structure and ground state.", "The ground state's band edges weren't searched for again with spin–orbit coupling, so its gap with that may be too wide."]}, "run_times": {"this_property": ["Our DFT code, r²SCAN+U single point with Bader charges (28 atoms, 252 k-points, spin-polarised): 4.1 min on 16 vCPUs (AMD EPYC)."]}}